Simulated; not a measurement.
{"material": "amorphous Si₄₂B₂₉Ge₁₈Al₁₁ oxide", "family": "silicate glasses and oxynitrides", "design": {"base": "Si", "second": "B", "second_percent": 29, "third": "Ge", "third_percent": 18, "fourth": "Al", "fourth_percent": 11, "nitrogen": 0}, "nominal_atomic_percent": {"Al": 3.93, "B": 10.36, "Ge": 6.43, "O": 64.29, "Si": 15.0}, "method": "The learned potential PET-MAD-S 1.6 cooled 6 melts of about 99 atoms (starting temperature 4000 to 4400 K) at 110 to 120 K/ps, with its pressure corrected to DFT's, to 45% of their starting temperature, and then to 300 K in a few ps. r²SCAN+rVV10 then relaxed each glass's atoms and volume at 0 K. Springs kept the hot anions from pairing. So fast a quench leaves more disorder than a real glass has, and the composition may really crystallise or unmix. VASP then calculated the cells in r²SCAN+rVV10 at one k-point, without spin. A cell counts as relaxed if no force is over 0.15 eV/Å. A learned potential proposes how the ions follow a strain or a field, and directions in which it slides are pinned. That can leave one cell's modulus a fifth too high. The moduli are Voigt's averages, an upper bound. Neighbours are counted within 1.32 times the cation's usual distance to its three nearest anions, and their means are over the cations. The mean bond length averages each kind of bond's median. The formation energy is from the elements' crystals and molecules, whose runs had their own cutoff and k-meshes, with no correction. The electrons' responses are plain r²SCAN's. The spectrum is of independent electrons on a finer mesh, with the empty bands raised by HSE06's shift. Tauc's line is fitted where α is 30,000 to 100,000 per cm, and no gap is given where it ends well below the cells' lowest transitions. The index is at 633 nm, from ε∞ in a finite field, with that spectrum's dispersion.", "check_against_measurements": {"summary": "Against measurements on dense films and bulk glasses of oxides and oxynitrides, this method's mean error, and its root-mean-square error in a change, were: density 1% low and 5% (45 cases); Young's modulus 18% low and 21% (29 cases); index 1% high and 3% (34 cases); dielectric constant κ 3% low and 37% (76 cases); Tauc gap 13% low and 23% (31 cases, and 1 with no value). Over amorphous materials of all sorts, they were 1% high and 2% for 50 bond lengths, and 1% high and 13% for 53 coordination numbers. No formation energy or thermal conductivity was compared.", "properties": {"density": {"bar": "met", "least_change_taken_as_resolved": "12%"}, "Young's modulus": {"bar": "missed, with an error in a change of 21% (23% among films), against a bar of 11% and 64% for predicting no change", "least_change_taken_as_resolved": "26%"}, "refractive index": {"bar": "missed, with an error in a change of 4.1% among films, against a bar of 3.5% and 19% for predicting no change", "least_change_taken_as_resolved": "7%"}, "dielectric constant κ": {"bar": "missed, with an error in a change of 37% (45% among films), against a bar of 15% and 90% for predicting no change", "least_change_taken_as_resolved": "57%"}, "Tauc gap": {"bar": "missed, with an error in a change of 23%, against a bar of 9% and 39% for predicting no change", "least_change_taken_as_resolved": "26%"}, "mean bond length": {"bar": "missed, with an error in a change of 2.7% among films, against a bar of 2% and 22% for predicting no change", "least_change_taken_as_resolved": "4%"}, "mean coordination number": {"bar": "missed, with an error in a change of 13% (15% among films), against a bar of 10% and 69% for predicting no change", "least_change_taken_as_resolved": "17%"}}}, "density_g_per_cm3": {"mean": 2.48, "standard_error": 0.048, "cells": 6}, "youngs_modulus_gpa": {"mean": 53.412, "standard_error": 1.502, "cells": 5}, "refractive_index": {"mean": 1.513, "standard_error": 0.008, "cells": 4}, "static_dielectric_constant": {"mean": 4.353, "standard_error": 0.08, "cells": 4}, "tauc_gap_ev": {"mean": 6.283, "standard_error": 0.102, "cells": 4}, "mean_coordination": {"mean": 3.712, "standard_error": 0.004, "cells": 6}, "mean_bond_length_angstrom": {"mean": 1.599, "standard_error": 0.001, "cells": 6}, "formation_energy_ev_per_atom": {"mean": -2.627, "standard_error": 0.008, "cells": 6}, "reuss_lower_bound_on_youngs_modulus_gpa": 45.317, "neighbours": {"Al": {"O": {"number": 4.0, "median_distance_angstrom": 1.741}}, "B": {"O": {"number": 3.0, "median_distance_angstrom": 1.367}}, "Ge": {"O": {"number": 4.0, "median_distance_angstrom": 1.745}}, "O": {"Al": {"number": 0.241, "median_distance_angstrom": 1.741}, "B": {"number": 0.479, "median_distance_angstrom": 1.367}, "Ge": {"number": 0.398, "median_distance_angstrom": 1.745}, "Si": {"number": 0.942, "median_distance_angstrom": 1.619}}, "Si": {"O": {"number": 4.0, "median_distance_angstrom": 1.619}}}, "spectrum": {"note": "Near and below the gap it includes the defect states that so fast a quench leaves.", "photon_energy_ev": [5.3, 5.8, 6.3, 6.8, 7.3, 7.8, 8.3, 8.8, 9.3], "epsilon_2": [0.0, 0.0, 0.015, 0.072, 0.201, 0.393, 0.568, 0.641, 0.753]}, "notes_on_the_results": {"remarks": ["Cell 6 gave no elastic constants. They came out unstable, which this method's noise can cause.", "HSE06's highest filled and lowest empty levels at Γ, which may be a defect's, lie 5.80, 5.58, 6.09, 6.40 eV apart in the cells. It puts the six levels on each side of the gap 1.33 eV further apart, on average, than r²SCAN does.", "Tauc's line is fitted to the cells' mean r²SCAN spectrum of independent electrons, raised by that much, where α is 30,000 to 100,000 cm⁻¹. α first reaches 10,000 cm⁻¹ at 6.70 eV and 100,000 cm⁻¹ at 7.95 eV.", "The cells' own indices are 1.524, 1.525, 1.513, 1.489, and those cells' mean density is 2.508 g/cm³."]}, "run_times": ["melt and quench on the learned potential PET-MAD-S 1.6 (with VASP's single points, to correct its pressure), 6 runs (98 to 101 atoms): 7,236 to 15,382 s each on 4 vCPUs (AMD EPYC).", "r²SCAN+rVV10 relaxation in VASP, 6 runs (98 to 101 atoms): 413 to 1,381 s each on 16 vCPUs (AMD EPYC, Intel Xeon).", "r²SCAN response to a field in VASP, 4 runs (98 to 101 atoms): 1,311 to 2,363 s each on 16 vCPUs (AMD EPYC, Intel Xeon).", "r²SCAN response to a field in VASP (again, by damped steps, as the Born charges had missed their sum rule), 2 runs (98 to 101 atoms): 1,867 to 2,496 s each on 16 vCPUs (AMD EPYC).", "r²SCAN+rVV10 force constants in VASP, 4 runs (98 to 101 atoms): 984 to 1,288 s each on 16 vCPUs (AMD EPYC, Intel Xeon).", "r²SCAN+rVV10 elastic constants in VASP, 5 runs (98 to 101 atoms): 1,724 to 2,266 s each on 16 vCPUs (AMD EPYC, Intel Xeon).", "HSE06 levels in VASP, 4 runs (98 to 101 atoms): 185 to 230 s each on 16 vCPUs (AMD EPYC, Intel Xeon).", "r²SCAN optical spectrum in VASP, 4 runs (98 to 101 atoms): 354 to 863 s each on 16 vCPUs (AMD EPYC, Intel Xeon).", "r²SCAN+rVV10 elastic constants in VASP, with no result: 2,443 s on 16 vCPUs (Intel Xeon)."]}